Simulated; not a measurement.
{"stack_from_the_bottom_up": "Mo(110) | one sheet of graphene | NiAl(110)", "subject": "The electrical resistance and the adhesion of a thin crystalline layer between two conductors, as at the floor of a via in a chip's wiring.", "series": ["Mo(110) | one sheet of graphene | another conductor (what changes is that conductor, and with it the match of the lattices)", "NiAl(110) | one sheet of graphene | another conductor (what changes is that conductor, and with it the match of the lattices)", "Liners between Mo(110) and NiAl(110) (what changes is the liner, which is one sheet, a film of about 1 nm, or a few such films)"], "method": {"structure": "Plane-wave PAW r²SCAN+rVV10 in our DFT code, at 0 K, with a smooth cutoff centred on 480 eV and no spin–orbit coupling. The slab has 267 atoms and 137 Å², with vacuum beyond it and a dipole correction. Its crystals share one plane lattice, at which each bulk was relaxed along the normal. Each lead's outer planes keep that bulk's spacing, and the upper ones move as one block. The rest was relaxed with 8 k-points in the plane and 0.2 eV of Gaussian smearing, without spin.", "search": "The learned potentials PET-MAD-XS and PET-MAD proposed forms, in 360 relaxations and short anneals. Those varied each crystal's translation and twin, and the number of each lead's atoms at its face (by whole formula units), which come from or go to its bulk. 2 of 2 independent searches ended within 0.01 J/m² of PET-MAD's lowest. r²SCAN+rVV10 relaxed 7 forms, and the lowest that kept both leads' crystals whole is given. The faces, their terminations and orientation, and the repeat were chosen, and not searched. The interfaces were kept sharp, so mixing and reaction weren't tried.", "resistance": "Landauer transmission at zero bias between two semi-infinite perfect crystals, from plane-wave PAW DFT in our DFT code, in r²SCAN, PBEsol and LAK (the meta-GGA of Lebeda, Aschebrock and Kümmel), all on one structure. The junction's potential comes from a slab of 482 atoms, with about 15 Å or more of each crystal, k-points that span 38 Å or more, a Gaussian smearing of 0.1 eV and no search for lower electronic states. Each crystal's potential comes from a bulk run of its own. The plane waves fade out smoothly around 480 eV in r²SCAN, 390 eV in PBEsol and 570 eV in LAK. The conductance per area, G, is averaged over the electrons' energies at 300 K, with the atoms at rest, and is summed over 42 inequivalent k-points in r²SCAN, on a fixed mesh of 10×8. With G₁ and G₂ the perfect crystals' ballistic conductances, the specific resistance is 1/G − (1/G₁ + 1/G₂)/2, a formula that takes the arriving electrons' directions to be randomised. 1 fΩ m² is 10⁻¹⁵ Ω m².", "adhesion": "The work of adhesion parts two materials. A bare lead is left with a perfect, pure face, for which any atoms come from or go to its bulk, and a film stays on its other side. Each half keeps the stack's plane lattice, and was shaken and relaxed by r²SCAN+rVV10, with no search for reconstructions. The energies are single points with 14 k-points and 0.15 eV of smearing, extrapolated to none, each with a search for lower electronic states, which tries other magnetic orders in r²SCAN+rVV10 only. rev-vdW-DF2 and vdW-DF-cx use r²SCAN+rVV10's structures, scaled evenly to their own mean volume of the two leads."}, "checks_and_errors": {"resistance": "This method missed its lab check. On sharp joins of 27 pairs of elemental metals, the main method differed from the resistances measured in cold, mostly sputtered multilayers by a factor of 1.8 on average, with 16 too high, and several off by over threefold. A magnet counted by a quarter of the sum of its two spins' resistances. Without the 4 pairs that mix most in those samples the mean factor was 1.6. Where two pairs' measurements differ by over 75%, it ordered them rightly 83% of the time. Through a layer of h-BN it was many orders of magnitude under the one measurement, whose transferred sheet may not have been in clean contact. We found no usable measurement for a conducting liner, a residue or a compound's join. As a second code, SIESTA with TBtrans repeated 88 of our smaller junctions in PBEsol, on the same structures and by the same formula. Of those, 53 had a liner or residue, and 81 were drawn at random. It gave no result on 2 more. It hadn't finished 2 more. Our DFT code's whole resistance differed from SIESTA's by a median 1.9%, and by at most 17%.", "adhesion": "Works of adhesion missed our lab check, on 12 similar pairs, nearly all with Cu. Clean cells at 0 K differed from the measurements, most of which were made hot, by 99% of their size on average (10 too high).", "our_tests_of_these_stacks": "In 12 stacks, longer leads with refined k-points moved the resistance by under 4%, but by 9% through graphene. In eight, denser k-points moved the work by under 1%. Relaxing 4 Å more of each lead moved the work by up to 3%, and the resistance by up to 4% in six joins and by 5, 9 and 21% through three crystalline films. In 11 such stacks drawn at random, a search of twice the effort from another seed found a form over 0.01 J/m² lower once, by 0.08 J/m². The match matters more: Mo(001) | TiN(001) | Mo(001) had about three times the resistance and twice the adhesion with Mo[100] along TiN[110], atom for atom, as with their cube axes aligned, at 8:9 cells. ", "limits": "The film has no vacancies or grain boundaries, and its atoms are at rest, so it lacks a real film's own resistivity, and its resistance needn't rise with its thickness. A real liner is often amorphous, off its formula or oxidised. A small repeat has no widely spaced misfit dislocations, and fixes the crystals' orientation and strain."}, "layers_in_r²SCAN+rVV10": {"lower Mo": {"crystal": "bcc", "surface_cells": 19, "principal_strains_in_the_plane_percent": [2.5, 0.7], "strain_along_the_normal_percent": -1.4}, "graphene": {"crystal": "graphene", "surface_cells": 26, "principal_strains_in_the_plane_percent": [2.3, -1.2], "height_from_its_lowest_atom_to_its_highest_A": 0.48, "mean_and_largest_distance_of_an_atom_from_its_crystal's_site_A": [0.09, 0.32], "least_angle_between_its_closest_rows_(zigzag_in_the_sheet)_and_those_of_the_crystal_below_deg": 5}, "upper NiAl": {"crystal": "CsCl type", "surface_cells": 12, "principal_strains_in_the_plane_percent": [1.2, -2.2], "strain_along_the_normal_percent": 0.4, "least_angle_between_its_closest_rows_(zigzag_in_the_sheet)_and_those_of_the_crystal_below_deg": 8}, "atoms_added_to_the_lower_and_the_upper_lead's_perfect_face": [0, 0]}, "resistance": {"by_method": {"r²SCAN": {"specific_resistance_fOhm_m2": 11.9, "conductance_per_fOhm_m2": 0.07808, "perfect_crystal's_ballistic_conductance_per_fOhm_m2": {"lower Mo": 1.14, "upper NiAl": 1.04}, "percent_of_channels_reflected": {"lower Mo": 93.1, "upper NiAl": 92.5}, "percent_that_must_reflect_for_want_of_a_channel_at_the_same_wavevector_of_this_cell": {"lower Mo": 11.0, "upper NiAl": 2.0}, "change_in_the_resistance_on_every_other_k_point_percent": -1.8}, "PBEsol": {"specific_resistance_fOhm_m2": 10.2, "conductance_per_fOhm_m2": 0.09029, "perfect_crystal's_ballistic_conductance_per_fOhm_m2": {"lower Mo": 1.18, "upper NiAl": 1.04}, "percent_of_channels_reflected": {"lower Mo": 92.3, "upper NiAl": 91.3}, "percent_that_must_reflect_for_want_of_a_channel_at_the_same_wavevector_of_this_cell": {"lower Mo": 13.0, "upper NiAl": 2.0}, "change_in_the_resistance_on_every_other_k_point_percent": -0.8}, "LAK": {"specific_resistance_fOhm_m2": 13.4, "conductance_per_fOhm_m2": 0.06986, "perfect_crystal's_ballistic_conductance_per_fOhm_m2": {"lower Mo": 1.09, "upper NiAl": 1.03}, "percent_of_channels_reflected": {"lower Mo": 93.6, "upper NiAl": 93.2}, "percent_that_must_reflect_for_want_of_a_channel_at_the_same_wavevector_of_this_cell": {"lower Mo": 9.0, "upper NiAl": 4.0}, "change_in_the_resistance_on_every_other_k_point_percent": -2.3}}, "range_across_methods_as_percent_of_their_mean": 27.1, "what_it_adds_to_a_via_of_10_by_10_nm_in_r²SCAN_ohm": 119}, "adhesion": {"lower Mo | graphene": {"work_of_adhesion_J_m2": {"r²SCAN+rVV10": 1.23, "rev-vdW-DF2": 1.16, "vdW-DF-cx": 1.43}, "work_functions_of_the_parted_faces_in_r²SCAN+rVV10_eV": {"lower half": 4.56, "upper half": 4.29}}, "graphene | upper NiAl": {"work_of_adhesion_J_m2": {"r²SCAN+rVV10": 0.53, "rev-vdW-DF2": 0.46, "vdW-DF-cx": 0.51}, "work_functions_of_the_parted_faces_in_r²SCAN+rVV10_eV": {"lower half": 3.52, "upper half": 4.88}}}, "with_copper_for_comparison": {"Cu(111) | one sheet of graphene | Cu(111)": {"specific_resistance_fOhm_m2": {"r²SCAN": 21.9, "PBEsol": 17.9, "LAK": 26.0}, "work_of_adhesion_J_m2": {"r²SCAN+rVV10": 0.52, "rev-vdW-DF2": 0.4, "vdW-DF-cx": 0.48}}}, "bonds_and_charges_in_r²SCAN+rVV10": {"lower Mo | graphene": {"spacing_of_the_two_first_layers_A": 2.28, "their_ranges_of_heights_A": [0.18, 0.48], "pairs_of_the_two_materials": {"Mo-C": {"shortest_A": 2.24, "within_2.65_A": {"per_nm2": 32.8, "mean_A": 2.46}}}, "atoms_at_the_interface": {"lower Mo": {"Mo": {"atoms": 19, "mean_bader_charge_e": 0.24}}, "graphene": {"C": {"atoms": 52, "mean_bader_charge_e": -0.1}}}}, "graphene | upper NiAl": {"spacing_of_the_two_first_layers_A": 3.49, "their_ranges_of_heights_A": [0.48, 0.21], "pairs_of_the_two_materials": {"C-Al": {"shortest_A": 3.05}, "C-Ni": {"shortest_A": 3.41}}, "atoms_at_the_interface": {"graphene": {"C": {"atoms": 52, "mean_bader_charge_e": -0.1}}, "upper NiAl": {"Ni": {"atoms": 12, "mean_bader_charge_e": -1.81}, "Al": {"atoms": 12, "mean_bader_charge_e": 1.55}}}}, "the leads' deeper relaxed planes": {"lower Mo": {"Mo": {"atoms": 38, "mean_bader_charge_e": 0.03}}, "upper NiAl": {"Ni": {"atoms": 24, "mean_bader_charge_e": -1.85}, "Al": {"atoms": 24, "mean_bader_charge_e": 1.99}}}, "net_bader_charge_e_per_nm2": {"lower Mo": 4.0, "graphene": -3.9, "upper NiAl": -0.1}}, "structure": {"about": "The relaxed slab. Its first 38 atoms and its next 48 are perfect crystal, which the lower and the upper lead continue.", "cell_A": [[11.34, 0.0, 0.0], [-5.2682, 12.0929, 0.0], [0.0, 0.0, 36.0]], "atoms_A": [["Mo", 5.263, 5.728, 8.692], ["Mo", 7.289, 3.819, 8.692], ["Mo", 9.314, 1.909, 8.692], ["Mo", 0.0, 0.0, 8.692], ["Mo", -3.243, 10.184, 8.692], ["Mo", -1.217, 8.274, 8.692], ["Mo", 0.808, 6.365, 8.692], ["Mo", 2.834, 4.455, 8.692], ["Mo", 4.859, 2.546, 8.692], ["Mo", 6.885, 0.636, 8.692], ["Mo", 3.642, 10.82, 8.692], ["Mo", 5.668, 8.911, 8.692], ["Mo", 7.693, 7.001, 8.692], ["Mo", -1.621, 5.092, 8.692], ["Mo", 0.404, 3.182, 8.692], ["Mo", 2.43, 1.273, 8.692], ["Mo", -0.813, 11.456, 8.692], ["Mo", 1.212, 9.547, 8.692], ["Mo", 3.238, 7.638, 8.692], ["Mo", 5.061, 4.137, 6.5], ["Mo", 7.087, 2.228, 6.5], ["Mo", 9.112, 0.318, 6.5], ["Mo", 5.87, 10.502, 6.5], ["Mo", -3.445, 8.592, 6.5], ["Mo", -1.419, 6.683, 6.5], ["Mo", 0.606, 4.774, 6.5], ["Mo", 2.632, 2.864, 6.5], ["Mo", 4.657, 0.955, 6.5], ["Mo", 1.415, 11.138, 6.5], ["Mo", 3.44, 9.229, 6.5], ["Mo", 5.466, 7.319, 6.5], ["Mo", 7.491, 5.41, 6.5], ["Mo", 9.517, 3.501, 6.5], ["Mo", 0.202, 1.591, 6.5], ["Mo", -3.041, 11.775, 6.5], ["Mo", -1.015, 9.865, 6.5], ["Mo", 1.01, 7.956, 6.5], ["Mo", 3.036, 6.046, 6.5], ["Ni", -0.253, 4.134, 27.075], ["Ni", 10.953, 0.103, 27.075], ["Ni", 5.551, 8.165, 27.075], ["Ni", 5.417, 4.134, 27.075], ["Ni", 5.283, 0.103, 27.075], ["Ni", -0.119, 8.165, 27.075], ["Ni", 8.252, 4.134, 27.075], ["Ni", 8.118, 0.103, 27.075], ["Ni", 2.716, 8.165, 27.075], ["Ni", 2.582, 4.134, 27.075], ["Ni", 2.448, 0.103, 27.075], ["Ni", -2.954, 8.165, 27.075], ["Al", 9.602, 2.118, 27.075], ["Al", 4.2, 10.18, 27.075], ["Al", 4.066, 6.149, 27.075], ["Al", 3.932, 2.118, 27.075], ["Al", -1.47, 10.18, 27.075], ["Al", -1.604, 6.149, 27.075], ["Al", 6.767, 2.118, 27.075], ["Al", 1.365, 10.18, 27.075], ["Al", 1.231, 6.149, 27.075], ["Al", 1.097, 2.118, 27.075], ["Al", -4.305, 10.18, 27.075], ["Al", 6.901, 6.149, 27.075], ["Ni", -0.32, 2.118, 29.104], ["Ni", 5.618, 10.18, 29.104], ["Ni", 5.484, 6.149, 29.104], ["Ni", 5.35, 2.118, 29.104], ["Ni", -0.052, 10.18, 29.104], ["Ni", -0.186, 6.149, 29.104], ["Ni", 8.185, 2.118, 29.104], ["Ni", 2.783, 10.18, 29.104], ["Ni", 2.649, 6.149, 29.104], ["Ni", 2.515, 2.118, 29.104], ["Ni", -2.887, 10.18, 29.104], ["Ni", 8.319, 6.149, 29.104], ["Al", 9.535, 0.103, 29.104], ["Al", 4.133, 8.165, 29.104], ["Al", 3.999, 4.134, 29.104], ["Al", 3.865, 0.103, 29.104], ["Al", -1.537, 8.165, 29.104], ["Al", -1.671, 4.134, 29.104], ["Al", 6.7, 0.103, 29.104], ["Al", 1.298, 8.165, 29.104], ["Al", 1.164, 4.134, 29.104], ["Al", 1.03, 0.103, 29.104], ["Al", 6.968, 8.165, 29.104], ["Al", 6.834, 4.134, 29.104], ["Mo", 5.858, 10.482, 15.226], ["Mo", -3.441, 8.548, 15.28], ["Mo", -1.431, 6.629, 15.302], ["Mo", 0.601, 4.684, 15.336], ["Mo", 2.653, 2.771, 15.299], ["Mo", 4.733, 0.949, 15.242], ["Mo", 1.465, 11.159, 15.212], ["Mo", 3.436, 9.241, 15.182], ["Mo", 5.439, 7.328, 15.168], ["Mo", 7.509, 5.386, 15.16], ["Mo", 9.545, 3.439, 15.172], ["Mo", 0.194, 1.528, 15.207], ["Mo", -3.082, 11.747, 15.243], ["Mo", -1.038, 9.924, 15.255], ["Mo", 0.972, 8.053, 15.246], ["Mo", 3.016, 6.118, 15.233], ["Mo", 5.065, 4.185, 15.213], ["Mo", 7.078, 2.274, 15.192], ["Mo", 9.089, 0.338, 15.193], ["Mo", 5.667, 8.91, 13.068], ["Mo", 7.705, 7.013, 13.091], ["Mo", -1.586, 5.109, 13.105], ["Mo", 0.442, 3.185, 13.116], ["Mo", 2.452, 1.262, 13.123], ["Mo", -0.817, 11.455, 13.115], ["Mo", 1.183, 9.545, 13.096], ["Mo", 3.205, 7.623, 13.082], ["Mo", 5.249, 5.724, 13.074], ["Mo", 7.297, 3.827, 13.057], ["Mo", 9.328, 1.912, 13.05], ["Mo", 0.002, -0.008, 13.067], ["Mo", -3.251, 10.177, 13.099], ["Mo", -1.234, 8.284, 13.11], ["Mo", 0.795, 6.368, 13.117], ["Mo", 2.824, 4.446, 13.114], ["Mo", 4.855, 2.545, 13.081], ["Mo", 6.888, 0.641, 13.051], ["Mo", 3.641, 10.818, 13.05], ["Mo", 5.46, 7.319, 10.886], ["Mo", 7.496, 5.414, 10.887], ["Mo", 9.531, 3.503, 10.888], ["Mo", 0.22, 1.588, 10.892], ["Mo", -3.032, 11.769, 10.895], ["Mo", -1.018, 9.862, 10.896], ["Mo", 1.002, 7.95, 10.895], ["Mo", 3.03, 6.041, 10.894], ["Mo", 5.058, 4.136, 10.889], ["Mo", 7.086, 2.23, 10.879], ["Mo", 9.116, 0.318, 10.875], ["Mo", 5.875, 10.499, 10.882], ["Mo", -3.442, 8.593, 10.891], ["Mo", -1.418, 6.686, 10.899], ["Mo", 0.608, 4.775, 10.9], ["Mo", 2.629, 2.865, 10.897], ["Mo", 4.648, 0.956, 10.892], ["Mo", 1.402, 11.138, 10.886], ["Mo", 3.428, 9.227, 10.885], ["C", 0.069, 1.299, 17.478], ["C", 2.465, 1.766, 17.622], ["C", 4.869, 2.208, 17.529], ["C", 7.294, 2.674, 17.418], ["C", 9.707, 3.164, 17.423], ["C", 0.781, 3.636, 17.574], ["C", 3.2, 4.071, 17.581], ["C", 5.613, 4.541, 17.433], ["C", 8.028, 5.028, 17.435], ["C", -0.886, 5.503, 17.549], ["C", 1.531, 5.94, 17.595], ["C", 3.944, 6.408, 17.435], ["C", 6.369, 6.887, 17.413], ["C", -2.544, 7.364, 17.58], ["C", -0.144, 7.803, 17.72], ["C", 2.261, 8.267, 17.433], ["C", 4.686, 8.744, 17.355], ["C", 7.113, 9.215, 17.557], ["C", -1.82, 9.658, 17.727], ["C", 0.567, 10.123, 17.483], ["C", 2.982, 10.598, 17.354], ["C", 5.42, 11.063, 17.479], ["C", -3.504, 11.522, 17.608], ["C", -1.118, 11.987, 17.596], ["C", 6.551, 0.355, 17.423], ["C", 8.992, 0.82, 17.433], ["C", -4.855, 11.996, 17.472], ["C", 2.801, 0.371, 17.613], ["C", 5.198, 0.83, 17.56], ["C", 7.628, 1.289, 17.377], ["C", 10.053, 1.764, 17.359], ["C", 1.119, 2.237, 17.513], ["C", 3.518, 2.69, 17.617], ["C", 5.934, 3.141, 17.388], ["C", 8.356, 3.624, 17.372], ["C", -0.564, 4.102, 17.464], ["C", 1.844, 4.553, 17.612], ["C", 4.262, 5.004, 17.443], ["C", 6.688, 5.483, 17.428], ["C", -2.236, 5.97, 17.489], ["C", 0.178, 6.416, 17.676], ["C", 2.599, 6.865, 17.506], ["C", 5.022, 7.345, 17.428], ["C", 7.438, 7.831, 17.513], ["C", -1.49, 8.272, 17.832], ["C", 0.912, 8.723, 17.56], ["C", 3.327, 9.206, 17.423], ["C", 5.753, 9.688, 17.46], ["C", -3.17, 10.135, 17.683], ["C", -0.781, 10.59, 17.613], ["C", 1.622, 11.063, 17.471], ["C", 4.057, 11.535, 17.41], ["Ni", -0.047, 10.186, 21.09], ["Ni", -0.182, 6.149, 21.084], ["Ni", -0.32, 2.115, 21.083], ["Ni", 5.615, 10.18, 21.083], ["Ni", 5.484, 6.151, 21.086], ["Ni", 5.349, 2.121, 21.083], ["Ni", -2.893, 10.178, 21.086], ["Ni", 8.321, 6.148, 21.084], ["Ni", 8.182, 2.119, 21.081], ["Ni", 2.785, 10.183, 21.085], ["Ni", 2.647, 6.152, 21.083], ["Ni", 2.513, 2.116, 21.085], ["Al", -1.534, 8.166, 20.88], ["Al", -1.671, 4.131, 20.924], ["Al", 9.533, 0.104, 20.917], ["Al", 4.134, 8.166, 20.92], ["Al", 3.998, 4.136, 20.923], ["Al", 3.866, 0.103, 20.933], ["Al", 6.966, 8.162, 20.925], ["Al", 6.834, 4.136, 20.922], ["Al", 6.701, 0.104, 20.922], ["Al", 1.303, 8.171, 20.927], ["Al", 1.163, 4.131, 20.928], ["Al", 1.029, 0.101, 20.932], ["Ni", -0.123, 8.166, 23.03], ["Ni", -0.253, 4.133, 23.043], ["Ni", 10.95, 0.103, 23.042], ["Ni", 5.55, 8.164, 23.041], ["Ni", 5.417, 4.136, 23.042], ["Ni", 5.286, 0.105, 23.044], ["Ni", -2.949, 8.165, 23.031], ["Ni", 8.251, 4.134, 23.041], ["Ni", 8.119, 0.104, 23.04], ["Ni", 2.717, 8.166, 23.042], ["Ni", 2.581, 4.134, 23.041], ["Ni", 2.446, 0.102, 23.045], ["Al", -1.602, 6.149, 23.008], ["Al", 9.602, 2.119, 23.009], ["Al", 4.2, 10.18, 23.012], ["Al", 4.066, 6.15, 23.011], ["Al", 3.932, 2.119, 23.011], ["Al", -1.47, 10.181, 23.009], ["Al", 6.902, 6.15, 23.011], ["Al", 6.767, 2.12, 23.01], ["Al", 1.367, 10.181, 23.014], ["Al", 1.231, 6.15, 23.012], ["Al", 1.096, 2.118, 23.013], ["Al", -4.307, 10.179, 23.012], ["Ni", -0.187, 6.149, 25.042], ["Ni", -0.321, 2.118, 25.043], ["Ni", 5.618, 10.179, 25.042], ["Ni", 5.484, 6.15, 25.043], ["Ni", 5.35, 2.119, 25.042], ["Ni", -0.053, 10.181, 25.042], ["Ni", 8.32, 6.15, 25.041], ["Ni", 8.185, 2.119, 25.042], ["Ni", 2.783, 10.18, 25.044], ["Ni", 2.648, 6.151, 25.043], ["Ni", 2.515, 2.119, 25.043], ["Ni", -2.886, 10.181, 25.041], ["Al", -1.671, 4.134, 25.053], ["Al", 9.535, 0.103, 25.053], ["Al", 4.133, 8.165, 25.053], ["Al", 3.999, 4.135, 25.053], ["Al", 3.866, 0.103, 25.053], ["Al", -1.536, 8.165, 25.05], ["Al", 6.835, 4.134, 25.053], ["Al", 6.701, 0.103, 25.054], ["Al", 1.296, 8.165, 25.05], ["Al", 1.164, 4.134, 25.053], ["Al", 1.029, 0.103, 25.054], ["Al", 6.971, 8.165, 25.05]]}, "run_times": ["r²SCAN+rVV10 relaxation of a bulk crystal, in our DFT code (1 atoms): 7 s on 16 vCPUs (Intel Xeon).", "r²SCAN+rVV10 relaxation of a bulk crystal, in our DFT code, 2 runs (2 to 4 atoms): 9 to 10 s each on 8 vCPUs (AMD EPYC).", "r²SCAN+rVV10 relaxation of the bulk crystals on their common plane lattice, in our DFT code (4 atoms): 97 s on 16 vCPUs (Intel Xeon).", "search for the stack's forms with the learned potentials PET-MAD-XS and PET-MAD, 2 runs (267 atoms): 1,850 to 1,856 s each on 16 vCPUs (AMD EPYC).", "r²SCAN+rVV10 relaxation of the stack, in our DFT code, 7 runs (265 to 267 atoms): 71 to 257 s each on one H100.", "r²SCAN+rVV10 single point of a strained bulk crystal, in our DFT code, 2 runs (1 to 2 atoms): 41 to 50 s each on 16 vCPUs (AMD EPYC).", "r²SCAN+rVV10 single point, in our DFT code, 5 runs (95 to 267 atoms): 53 to 139 s each on one H100.", "r²SCAN+rVV10 relaxation of one of the parted halves, in our DFT code (95 atoms): 493 s on 16 vCPUs (Intel Xeon).", "r²SCAN+rVV10 single point, in our DFT code, in which at least one calculation stopped for want of memory: 1,503 s on 16 vCPUs (Intel Xeon).", "rev-vdW-DF2 relaxation of a bulk crystal, in our DFT code, 2 runs (1 to 2 atoms): 6 to 13 s each on 16 vCPUs (AMD EPYC).", "rev-vdW-DF2 single point, in our DFT code, in which at least one calculation stopped for want of memory: 571 s on 16 vCPUs (Intel Xeon).", "rev-vdW-DF2 single point, in our DFT code, 5 runs (95 to 267 atoms): 30 to 77 s each on one H100.", "vdW-DF-cx relaxation of a bulk crystal, in our DFT code, 2 runs (1 to 2 atoms): 10 to 12 s each on 16 vCPUs (AMD EPYC, Intel Xeon).", "vdW-DF-cx single point, in our DFT code, in which at least one calculation stopped for want of memory: 1,079 s on 16 vCPUs (Intel Xeon).", "vdW-DF-cx single point, in our DFT code, 5 runs (95 to 267 atoms): 31 to 76 s each on one H100.", "r²SCAN+rVV10 relaxation of one of the parted halves, in our DFT code, 3 runs (120 to 172 atoms): 12 to 143 s each on one H100.", "r²SCAN transmission in our DFT code (482 atoms): 388 s on one H100.", "PBEsol transmission in our DFT code (482 atoms): 266 s on one H100.", "LAK transmission in our DFT code (482 atoms): 668 s on one H100."]}